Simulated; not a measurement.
{"formula": "MoO3", "space_group": "P6_3", "property": "band gap", "method": {"name": "HSE06, without phonons or spin–orbit coupling, but for the values that name the coupling", "program": "dft", "known_error": "In our tests on 25 oxides of early transition metals to which it gave 2 to 4 eV, HSE06 missed the measured gap, mostly an edge of absorption, by 0.4 eV on average, and was usually too wide."}, "notes": ["HSE06's band edges were sought on its k-mesh, at points where the ground state's bands lie at or near their edges, and where its own levels pointed to a narrower gap. So a place that symmetry doesn't fix is usually taken from those bands, and is only rough.", "Coordinates of k are in the reciprocal axes of the conventional cell."], "caution": "The crystal's structure or ground state is in some doubt; see the notes after the results.", "structure": {"cell": {"a": 4.937, "c": 4.629}, "sites": [["Mo", "2b", "1/3", "2/3", 0], ["O", "6c", 0.0007, 0.3733, 0.8224]], "relaxed_in": "r²SCAN", "starting_structure": "a calculated one from the Alexandria database"}, "values": {"band_gap_eV": 3.57, "gap_type": "indirect", "valence_top_at": "near k = (0, 0, 0.25)", "conduction_bottom_at": "M", "least_direct_gap_eV": 3.88, "least_direct_gap_at": "near k = (0, 0, 0.33)", "band_gap_with_spin_orbit_eV": 3.56}, "measured": ["Measured on MoO3 (Pnma): band gap 2.9 eV.", "Measured on MoO3 (Pnma): band gap 2.9 eV (crystalline).", "Measured on MoO3 (orthorhombic alpha-MoO3, Pnma): band gap 3.2 eV.", "Measured on MoO3 (orthorhombic alpha-MoO3, Pnma): smallest direct gap 3.2 eV (nanostructure, diffuse reflectance spectroscopy)."], "ground_state": {"method": "r²SCAN", "program": "dft", "energy_above_hull_meV_per_atom": 52, "band_gap_eV": 2.65, "magnetic_order": "none"}, "notes_on_the_results": {"notes": ["The gap with spin–orbit coupling is HSE06's, less the 0.01 eV that the coupling takes from the gap in r²SCAN on this structure.", "The remaining notes are on the crystal's structure and ground state.", "The crystal lies 52 meV per atom above another structure of this formula, one from the Materials Project in space group P2_1/c.", "Another structure of this formula, a measured one (COD 9014987) in space group Pnma, lies 24 meV per atom below the crystal."]}, "run_times": {"this_property": ["HSE06 single point with band energies (8 atoms, 5×5×5 k-mesh, bands at 8 k-points): 16 s on 16 vCPUs (AMD EPYC).", "r²SCAN+SOC single point with band energies (8 atoms, 5×5×5 k-mesh, with a search for the band edges over many further k-points): 7 s on 16 vCPUs (AMD EPYC).", "Together these used 6.1 vCPU-minutes.", "Of these, the runs added for a study of the band edges with spin–orbit coupling (methods run: r²SCAN+SOC) used 1.9 vCPU-minutes.", "A calculation may also rest on runs that weren't added for it."]}}